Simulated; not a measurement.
{"formula": "Rb2SeBr4Cl2", "space_group": "I4/mmm", "property": "electric field gradients and quadrupole couplings", "method": {"name": "r²SCAN+rVV10", "program": "dft", "known_error": "In our tests on 74 crystals, 83 quadrupole couplings of various elements lay typically 10% from the measured ones, and within 25% four times in five, though small ones can be far off."}, "notes": ["The gradients are for atoms at rest. Vzz is the tensor's principal value of largest size. A coupling is the size of eQVzz/h, for the isotope's tabulated quadrupole moment Q (Stone, IAEA, INDC(NDS)-0833, 2021).", "The remaining notes are on the crystal's structure and ground state.", "The gap of a halide in r²SCAN+rVV10 is typically 25 to 35% too narrow, by our tests."], "structure": {"cell": {"a": 7.32, "c": 10.201}, "sites": [["Rb", "4d", 0, 0.5, 0.25], ["Se", "2a", 0, 0, 0], ["Br", "8h", 0.2489, 0.2489, 0], ["Cl", "4e", 0, 0, 0.2369]], "relaxed_in": "r²SCAN+rVV10", "starting_structure": "a calculated one, made by putting other elements into a structure from the Materials Project or the Crystallography Open Database and relaxing it with the learned potential PET-OMat"}, "values": {"sites": {"Rb": {"Vzz_1e21_V_per_m2": -0.39, "asymmetry": 0.0, "isotope": "87Rb", "quadrupole_coupling_size_MHz": 1.26, "highest_NQR_line_MHz": 0.629}, "Se": {"Vzz_1e21_V_per_m2": 7.81, "asymmetry": 0.0}, "Br": {"Vzz_1e21_V_per_m2": 46.6, "asymmetry": 0.0, "isotope": "79Br", "quadrupole_coupling_size_MHz": 348, "highest_NQR_line_MHz": 174}, "Cl": {"Vzz_1e21_V_per_m2": 21.4, "asymmetry": 0.0, "Vzz_axis": "along c (towards a neighbouring Se)", "isotope": "35Cl", "quadrupole_coupling_size_MHz": 42.3, "highest_NQR_line_MHz": 21.1}}}, "ground_state": {"method": "r²SCAN+rVV10", "program": "dft", "energy_above_hull_meV_per_atom": 4, "magnetic_order": "none"}, "notes_on_the_results": {"notes": ["By Löwdin's projections, Cl's p orbital along the axis of Vzz holds 1.54 electrons, and the two across it 1.95 each on average. These counts move charge from anions to cations, so they compare only between sites with like neighbours, and to about 0.03 electron. In our tests such counts followed large changes of a gradient, but not always those of about 10%.", "The remaining notes are on the crystal's structure and ground state.", "The crystal's relaxation began in space group I4/m with 9 atoms in the primitive cell, and ended within 0.03 Å of the higher symmetry of space group I4/mmm."]}, "run_times": {"this_property": ["r²SCAN+rVV10 single point with electric field gradients (9 atoms, 5×5×5 k-mesh): 16 s on 4 vCPUs (Intel Xeon).", "r²SCAN+rVV10 single point (9 atoms, 5×5×5 k-mesh): 19 s on 4 vCPUs (Intel Xeon).", "Together these used 2.3 vCPU-minutes."]}}